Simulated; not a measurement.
{"formula": "In3AsSe3", "space_group": "Pmn2_1", "property": "piezoelectric response", "method": {"name": "r²SCAN+rVV10, from the Berry phases and stresses of strained cells, the Born charges and the vibrations at Γ, at 0 K, with the response to a field in r²SCAN", "program": "dft", "known_error": "In our tests of r²SCAN on three crystals like wurtzite, d₃₃ was 2 to 20% from the measured one, and a soft crystal's coefficients, or those whose electrons' and atoms' parts largely cancel, can be much further off."}, "notes": ["The coefficients are the independent ones of one domain, in Voigt's notation, with x along a and y in the plane of a and b. e is for a held strain, and d for a free crystal. Both change sign in the inverted crystal."], "caution": "Some of these results are doubtful; see the notes after them.", "values": {"largest_longitudinal_e_C_per_m2": 0.28, "largest_longitudinal_d_pC_per_N": 6.7, "largest_shear_d_pC_per_N": 15.0, "size_of_hydrostatic_d_pC_per_N": 1.3, "largest_longitudinal_g_mV_m_per_N": 68.4, "largest_thickness_coupling_k2_percent": 1.3, "largest_shear_thickness_coupling_k2_percent": 4.4, "largest_clamped_film_e31f_C_per_m2": 0.25, "largest_harvesting_figure_GPa": 0.66, "e_C_per_m2": {"e15": 0.09, "e24": 0.29, "e31": -0.05, "e32": 0.14, "e33": 0.03}, "d_pC_per_N": {"d15": 3.8, "d24": 15.0, "d31": -0.9, "d32": 2.3, "d33": -0.1}, "elastic_constants_GPa": {"C11": 73.6, "C12": 9.6, "C13": 22.4, "C22": 64.4, "C23": 23.6, "C33": 41.4, "C44": 19.1, "C55": 23.5, "C66": 5.5}}, "structure": {"cell": {"a": 4.159, "b": 16.59, "c": 5.913}, "sites": [["In", "2a", 0, 0.0657, 0], ["In", "2a", 0, 0.3004, 0.0016], ["In", "2a", 0, 0.566, 0.0095], ["As", "2a", 0, 0.433, 0.2455], ["Se", "2a", 0, 0.1826, 0.2727], ["Se", "2a", 0, 0.7041, 0.2231], ["Se", "2a", 0, 0.9282, 0.2207]], "relaxed_in": "r²SCAN+rVV10", "starting_structure": "a calculated one from the Alexandria database"}, "ground_state": {"method": "r²SCAN+rVV10", "program": "dft", "energy_above_hull_meV_per_atom": 18, "magnetic_order": "none"}, "notes_on_the_results": {"notes": ["The longitudinal e is largest in size along (x, y, z) = (0.00, 0.81, 0.59), at +0.28 C/m². Of that, −0.57 comes from the electrons with the atoms held, and +0.85 from the atoms' shifts.", "A plate's most nearly longitudinal thickness vibration has a coupling k² of up to 1.3%, with the plate's normal along (x, y, z) = (0.00, 0.77, 0.63). Along it, the static permittivity with the cell held is 10.6, and the stiffness against stretching is 59 GPa. A shear thickness vibration's k² is up to 4.4%, with the normal along b. Its motion is along (x, y, z) = (0.00, 0.00, 1.00), with an e of 0.29 C/m² in size and a stiffness at zero field of 19.1 GPa. The static permittivity along that normal is 10.7.", "In a film that its substrate holds in the plane, the transverse coefficient e₃₁,f, which is the charge on its faces for a stretch in the plane, is up to 0.25 C/m² in size, with the film's normal along (x, y, z) = (0.00, 0.79, 0.62). With that normal, e₃₁,f is −0.25 C/m² for a stretch along (x, y, z) = (0.00, −0.62, 0.79), against −0.12 for one across that. Of the −0.25, +0.49 comes from the electrons with the atoms held, and −0.74 from the atoms' shifts. The harvesting figure e₃₁,f²/ε is up to 0.66 GPa, with the normal along (x, y, z) = (0.00, 0.79, 0.62), where the film's relative permittivity is 10.8.", "In size, the largest longitudinal d is 6.7 pC/N, along (x, y, z) = (0.00, 0.82, 0.58). The largest voltage coefficient g of a plate with electrodes on its faces, which is d over the free crystal's permittivity, both along its normal, is 68.4 mV m/N, along (x, y, z) = (0.00, 0.81, 0.58). The largest shear coefficient of any cut is 15.0 pC/N in size, with the field along b, and the shear in a plane that contains the field. The hydrostatic coefficient, which is the polarisation that an equal pressure on all sides gives, is 1.3 pC/N in size. For a field along the polar axis, in whichever sense gives the larger result, the least of the three principal strain coefficients is −0.9 pC/N.", "The lowest vibration at Γ, at 16 cm⁻¹, is too near zero to tell whether the crystal would distort.", "The remaining notes are on the crystal's structure and ground state.", "At its size, the gap in r²SCAN+rVV10 is typically 20 to 40% too narrow, by our tests, and can be under half the real one."]}, "run_times": {"this_property": ["r²SCAN+rVV10 finite-difference Γ-point phonons with their ground state (14 atoms, 100 k-points): 4.5 min on 16 vCPUs (AMD EPYC).", "r²SCAN DFPT permittivity and Born charges with their ground state (14 atoms, 100 k-points, further k-points of its own for the field's response): 3.4 min on 16 vCPUs (AMD EPYC).", "r²SCAN+rVV10 single point with Berry-phase polarisation, 7 runs (14 atoms, 264 k-points): 26 to 39 s each on 16 vCPUs (AMD EPYC), summing to 3.9 min.", "Together these used 3.1 vCPU-hours."]}}